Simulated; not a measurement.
{"formula": "MoCr2MnB4", "space_group": "Pmm2", "property": "a calculation that gave no result", "of": {"calculation": "magnetocrystalline anisotropy", "settings": {"functional": "r2SCAN", "self-consistent": false}}, "method": {"name": "magnetocrystalline anisotropy, for the crystal as relaxed in r²SCAN", "program": "dft"}, "notes": ["The remaining notes are on the crystal's structure and ground state.", "r²SCAN puts the magnetic metals Cr, Fe and Co too low in energy beside many of their compounds, so one that has been made can seem unstable, most of all where that element is among its competing phases.", "r²SCAN can give a metal moments that are too large, or that the real one lacks, and can choose the wrong order."], "structure": {"cell": {"a": 2.962, "b": 3.008, "c": 8.006}, "sites": [["Mo", "1a", 0, 0, 0], ["Cr", "1b", 0, 0.5, 0.4976], ["Cr", "1c", 0.5, 0, 0.7027], ["Mn", "1d", 0.5, 0.5, 0.2201], ["B", "1a", 0, 0, 0.2964], ["B", "1b", 0, 0.5, 0.7779], ["B", "1c", 0.5, 0, 0.4227], ["B", "1d", 0.5, 0.5, 0.9048]], "relaxed_in": "r²SCAN", "starting_structure": "a calculated one, made by putting other elements into a structure from the Materials Project or the Crystallography Open Database and relaxing it with the learned potential PET-OMat"}, "ground_state": {"method": "r²SCAN", "program": "dft", "energy_above_hull_meV_per_atom": 35, "magnetic_order": "antiferromagnetic"}, "notes_on_the_results": {"notes": ["The anisotropy is not settled, since the spins' response to spin–orbit coupling comes out unstable. An unstable response may be the method's fault, or the calculated collinear order may be no minimum."]}, "run_times": {"this_calculation": ["r²SCAN single point with force-theorem magnetic anisotropy, stopped by an error, 3 runs (16 atoms, 360 k-points, spin-polarised): 82 s to 3.1 min each on 16 vCPUs, summing to 6.1 min."]}}